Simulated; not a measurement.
{"formula": "WO(P2O7)", "space_group": "C2/m", "property": "point defect", "of": {"defect": "Pm on W's site"}, "method": {"name": "r²SCAN+rVV10 supercell at one k-point, searched from several starting structures in PBEsol, corrected for its size, and set against HSE06's band edges, with the 4f electrons of Pm held in the core, as many as Pm³⁺ has", "program": "VASP 6.6.1, with our DFT code for the band edges and the permittivity, and pydefect 0.10.1 for the correction", "known_error": "This sort of defect wasn't checked systematically, but donors' levels deeper than 0.1 eV were 0.4 eV from measured ones on average, and anion vacancies' 0.6 eV; any level at which the 4f shell of Pm gains or loses an electron is missing, and so is any charge that needs one; formation energies were 0.5 eV off for Schottky and Frenkel pairs, nearly all in halides, and a like calculation of neutral oxygen vacancies was 0.8 eV off."}, "notes": ["Charges from +3 to −3 were calculated, in a supercell of 88 atoms whose images lie 9.5 Å apart. There, at one mean-value k-point, away from Γ, VASP relaxed 27 defect structures with PBEsol, and then, with r²SCAN+rVV10, the best at each charge that the defect held. A relaxation stops, often at its first step in the second functional, once it is predicted to gain under 4 meV more in the first or 8 meV in the second, and that gain is counted. One that runs out of steps may have up to 50 meV left. The size correction (after Kumagai and Oba) uses a static permittivity of 4.6 to 14.0 by axis.", "Each charge's spin was chosen at a k-point that splits degenerate levels, and in PBEsol unless another came close there, so a higher one may be the true one. This Pm has no valence electron left to give once the defect's charge is −3, so at −1 the further holes are on the host's atoms. Only the nearest neighbours are listed, so longer bonds may be left out.", "The remaining notes are on the crystal's structure and ground state.", "The gap in r²SCAN+rVV10 is typically 20 to 30% too narrow, by our tests."], "caution": "Some of these results are doubtful; see the notes after them.", "structure": {"cell": {"a": 15.392, "b": 5.148, "c": 6.901, "beta": 102.55}, "sites": [["W", "4i", 0.0996, 0, 0.2943], ["P", "4i", 0.3365, 0, 0.9531], ["P", "4i", 0.3406, 0, 0.3866], ["O", "4i", 0.0126, 0, 0.7554], ["O", "4i", 0.2424, 0, 0.3611], ["O", "4i", 0.24, 0, 0.8814], ["O", "4i", 0.3733, 0, 0.1872], ["O", "8j", 0.112, 0.2648, 0.1089], ["O", "8j", 0.1142, 0.2621, 0.5012]], "relaxed_in": "r²SCAN+rVV10", "starting_structure": "a calculated one from the Materials Project"}, "values": {"stable_charges": null, "transition_levels": null}, "ground_state": {"method": "r²SCAN+rVV10", "program": "our DFT code", "energy_above_hull_meV_per_atom": 0, "magnetic_order": "none"}, "notes_on_the_results": {"notes": ["The band edges are HSE06's, by our DFT code, 3.6 eV apart. Aligned by the mean electrostatic potential, HSE06's valence-band top lies 0.76 eV below r²SCAN+rVV10's, and its conduction-band bottom 0.41 eV above r²SCAN+rVV10's, whose gap is 2.42 eV with the supercell's settings. These values leave out spin–orbit coupling, which hardly changes the ground state's gap. Unless it is said below, a deep level stays put while those edges move, so its depth changes by that edge's shift.", "The defect's levels aren't settled, since at a charge of +3, +1 and −1 a run didn't finish or didn't settle.", "The study goes on without counting those runs of the defect, so none of the numbers below is settled. As the Fermi level rises through the gap, the defect's charge goes from +2 to +1, then 0, then −1, then −2. (+2/+1) lies 1.20 eV above the valence-band top and 2.39 eV below the conduction-band bottom. (+1/0) lies 2.61 eV above the valence-band top and 0.99 eV below the conduction-band bottom. (0/−1) lies 2.66 eV above the valence-band top and 0.94 eV below the conduction-band bottom. (−1/−2) lies 2.75 eV above the valence-band top and 0.84 eV below the conduction-band bottom.", "At a charge of −2, with one unpaired electron and 93% of the atoms' spin on one O, it has 6 O at 2.21 to 2.54 Å, where W had 6 O at 1.69 to 2.15 Å, and lies 0.5 Å off the site, and one O atom has moved 1.0 Å away from the defect's site. At a charge of −1, it has 6 O at 2.22 to 2.50 Å, where W had 6 O at 1.69 to 2.15 Å, and lies 0.5 Å off the site, and one O atom has moved 1.3 Å away from the defect's site, and two O have formed a bond of 1.44 Å. At a charge of 0, with one unpaired electron and 96% of the atoms' spin on two O, it has 6 O at 2.14 to 2.43 Å, where W had 6 O at 1.69 to 2.15 Å, and lies 0.4 Å off the site, and one O atom has moved 2.5 Å off its site, and two O have formed a bond of 1.34 Å. At a charge of +1, with two unpaired electrons and 96% of the atoms' spin on two O, it has 5 O at 2.19 to 2.53 Å, where W had 6 O at 1.69 to 2.15 Å (of which 2 O are now 2.78 to 2.81 Å away), and lies 1.0 Å off the site, and 2 O atoms have moved 1.3 to 1.5 Å off their sites, and two O have formed a bond of 1.23 Å. At a charge of +2, with three unpaired electrons and 82% of the atoms' spin on three O, it has 5 O at 2.19 to 2.60 Å, where W had 6 O at 1.69 to 2.15 Å (of which 2 O are now 2.77 to 2.83 Å away), and lies 1.2 Å off the site, and one O atom has moved 1.6 Å off its site, and two O have formed a bond of 1.23 Å.", "Formation energy, not settled: 5.35 eV with the Fermi level in mid-gap (2.35 eV at the valence-band top and 4.39 eV at the conduction-band bottom), under the conditions of growth that favour the defect most, with chemical potentials, counted from the elements at 0 K, of −11.07 eV for Pm and −6.52 eV for W, in equilibrium with O₂ gas at 1000 K and 1 bar, solid W₂O₃(PO₄)₂ from the Materials Project and solid PmP₅O₁₄ (structure by analogy).", "At a charge of +2 the defect can capture an electron from the conduction-band bottom, which frees 2.39 eV. Its luminescence isn't settled, since its levels aren't, so these numbers are only for information. The atoms then rearrange, by 11.3 amu^½ Å in mass-weighted distance, and give 1.32 eV to phonons, so the emission peaks at 1.07 eV. Of that relaxation, 0.22 eV is the correction for the cell's size, mostly for the ions' polarisation beyond it. The motion and its forces are only those within the cell. An atom moves by 1.5 Å or more, so that distance is too long if a like site lies nearer. By the forces that set off that motion, the phonons' mean energy is 76 meV, and so the Huang–Rhys factor is 17. That makes the band 0.75 eV wide at half its height in the cold, and 0.79 eV at 300 K. The two states' parabolas cross 0.22 eV up, which is the classical barrier to capture without light. Any error in HSE06's gap passes into these energies.", "At a charge of +3, +1 and −1 at least one starting structure didn't settle, or rearranged the whole cell, and is left out. The 4f electrons of Pm are held in the core, so any band edge, level or trapping that they would bring is left out."]}, "run_times": {"this_property": ["Our DFT code, r²SCAN single point (22 atoms, 48 k-points): 15 s on 4 vCPUs (AMD EPYC).", "Our DFT code, r²SCAN single point (22 atoms, 144 k-points): 9 s on 16 vCPUs (AMD EPYC).", "Our DFT code, r²SCAN single point with band energies, 2 runs (22 atoms, 48 k-points): 7 s (bands at 38 k-points) and 10 s (bands at 78 k-points) on 16 vCPUs (AMD EPYC).", "Our DFT code, HSE06 single point with band energies (22 atoms, 48 k-points, bands at 2 k-points): 2.2 min on 16 vCPUs (AMD EPYC).", "Our DFT code, r²SCAN single point with band energies (22 atoms, 100 k-points, bands at 4 k-points): 8 s on 16 vCPUs (AMD EPYC).", "Our DFT code, r²SCAN DFPT Γ-point phonons, permittivity and Born charges with their ground state (22 atoms, 72 k-points, further k-points of its own for the field's response): 71 s on 16 vCPUs (AMD EPYC).", "pydefect, finite-size charge corrections, 32 runs: 2 to 4 s each on 4 vCPUs, summing to 95 s.", "Its runs, timed or not, include those on the perfect crystal, and any on an element, but not those behind its hull of competing phases."]}}